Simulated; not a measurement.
{"series": "Si(CH3)(OC(CH3)(CHC(CH3)(O)))*, on the clean faces of conductors", "what_changes": "the face", "about": "These values are gathered from the members' own records, and the series may have further members that aren't given here. A pair of members is compared in the methods that have both. The methods disagree on it if two put it in opposite orders, each by more than any stated margin, and it's otherwise too close to tell if one is within that margin. Signs are counted likewise. A percentage is null where the mean size is within the margin. Agreement between methods doesn't show that they're right.", "quantities": [{"quantity": "the energy of 6 CH4(g) + SiH4(g) + 2 H2O(g) → Si(CH3)(OC(CH3)(CHC(CH3)(O)))* + 11 H2(g), in eV", "methods_and_checks": ["Plane-wave PAW DFT. rev-vdW-DF2 made the structures and vibrations, from starts that learned potentials proposed, and r²SCAN+rVV10, optB88-vdW and RPBE are single points on those structures. optB88-vdW is close kin to rev-vdW-DF2, so their agreement shows little, and RPBE has no dispersion, so it binds large fragments too weakly. A star marks what is adsorbed. Each fragment is alone in its cell on a clean face, where a film that grows is crowded and rough. Energies are electronic, with no zero-point energy unless they say so. Against 9 binding energies of H, O and small molecules on Ru, Rh and Ir, derived from measurements, the mean absolute error was 0.33 eV (29% of the mean size) in rev-vdW-DF2, 0.49 (43%) in r²SCAN+rVV10, 0.33 (29%) in optB88-vdW and 0.29 (25%) in RPBE. In rev-vdW-DF2, all of them were too strong. RPBE's error is mostly that of NH₃ and two alkanes, which it binds too weakly or not at all. In rev-vdW-DF2, 7 differences between them of over 0.2 eV (0.61 on average) were 25% off, and 100% had the right sign. So rev-vdW-DF2 missed our pass mark (0.2 eV and 25%, with differences under 50% off and 85% right in sign). Trends between faces are barely tested. No measured case had a halogen, a precursor or a large ligand, or was on Mo or a compound."], "members": [{"member": "Co(0001)", "rev-vdW-DF2": 2.91, "r²SCAN+rVV10": 3.46, "optB88-vdW": 2.9, "RPBE": 6.38}, {"member": "Cu(111)", "rev-vdW-DF2": 4.49, "r²SCAN+rVV10": 4.83, "optB88-vdW": 4.27, "RPBE": 7.18}, {"member": "Ir(111)", "rev-vdW-DF2": 1.86, "r²SCAN+rVV10": 2.0, "optB88-vdW": 1.82, "RPBE": 5.05}, {"member": "Mo(110)", "rev-vdW-DF2": 1.63, "r²SCAN+rVV10": 2.0, "optB88-vdW": 1.6, "RPBE": 4.86}, {"member": "Ni(111)", "rev-vdW-DF2": 2.7, "r²SCAN+rVV10": 3.08, "optB88-vdW": 2.63, "RPBE": 6.1}, {"member": "Pt(111)", "rev-vdW-DF2": 1.87, "r²SCAN+rVV10": 1.95, "optB88-vdW": 1.79, "RPBE": 5.07}, {"member": "Ru(0001)", "rev-vdW-DF2": 2.03, "r²SCAN+rVV10": 2.29, "optB88-vdW": 2.04, "RPBE": 5.45}], "agreement": {"margin": 0.05, "all methods but RPBE": {"on_each_member's_sign": {"agree": 7, "disagree": 0}, "on_each_pair's_order": {"agree": 18, "disagree": 0, "too_close_to_tell": 3}}, "all methods": {"on_each_member's_sign": {"agree": 7, "disagree": 0}, "on_each_pair's_order": {"agree": 18, "disagree": 0, "too_close_to_tell": 3}}, "r²SCAN+rVV10 against rev-vdW-DF2": {"on_each_member's_sign": {"agree": 7, "disagree": 0}, "on_each_pair's_order": {"agree": 18, "disagree": 0, "too_close_to_tell": 3}, "mean_difference": 0.303, "mean_absolute_difference_as_percent_of_the_mean_size": 12.1, "mean_absolute_difference_in_changes_between_members_as_percent_of_their_mean_size": 17.4}, "optB88-vdW against rev-vdW-DF2": {"on_each_member's_sign": {"agree": 7, "disagree": 0}, "on_each_pair's_order": {"agree": 20, "disagree": 0, "too_close_to_tell": 1}, "mean_difference": -0.0629, "mean_absolute_difference_as_percent_of_the_mean_size": 2.6, "mean_absolute_difference_in_changes_between_members_as_percent_of_their_mean_size": 7.6}, "RPBE against rev-vdW-DF2": {"on_each_member's_sign": {"agree": 7, "disagree": 0}, "on_each_pair's_order": {"agree": 20, "disagree": 0, "too_close_to_tell": 1}, "mean_difference": 3.23, "mean_absolute_difference_as_percent_of_the_mean_size": 129.2, "mean_absolute_difference_in_changes_between_members_as_percent_of_their_mean_size": 26.1}}}]}